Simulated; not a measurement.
{"formula": "YUS4", "space_group": "C2/m", "property": "magnetic ground state among collinear orders", "method": {"name": "r²SCAN+rVV10", "program": "dft", "known_error": "On compounds of Ce, Yb and the actinides in our tests, it told rightly whether a magnet has a net moment or is an antiferromagnet in 29 of 41, and gave moments to 30 of 43 that have no magnetic order. Its competing phases and elements may have used any of our builds. Put on one zero, their energies agreed within 0.13 meV per atom in nine of ten, but about one magnetic run in fifty ended in another state."}, "notes": ["The moments are spins alone, and a site's is that within a sphere whose radius is about 0.4 of its atom's shortest bond.", "A label such as S2 counts that element's sites, in the structure's order.", "The values with spin–orbit coupling rest on a further run, with no atom moved and the spins started along c. All the others leave it out. A small change in an actinide's spin doesn't show that the coupling matters little.", "A partly filled 5f shell has several states in r²SCAN, and a calculation can end in one that is up to 0.1 eV per atom above the lowest, with another gap and another ranking of the magnetic orders.", "The moments on uranium are the spins alone, without the orbital moment, which opposes the spin and is usually as large or larger. The real moments on uranium, and their order, may be quite different, or they may vanish.", "r²SCAN puts the filled 5f levels of uranium too high and the empty ones too low, so the real gap may be much wider than r²SCAN's.", "With spin–orbit coupling a gap in r²SCAN+rVV10 is usually too narrow, so it needn't be nearer the real one than the gap without."], "caution": "Some of these results are doubtful; see the notes after them.", "structure": {"cell": {"a": 11.694, "b": 4.034, "c": 6.851, "beta": 101.82}, "sites": [["Y", "2a", 0, 0, 0], ["U", "2d", 0, 0.5, 0.5], ["S", "4i", 0.1197, 0, 0.3893], ["S", "4i", 0.3803, 0, 0.1392]], "relaxed_in": "r²SCAN+rVV10", "starting_structure": "a calculated one from the Alexandria database"}, "values": {"magnetic_order": "antiferromagnetic", "kind_of_order_is_decided_in_this_method": true, "net_moment_μB_per_formula_unit": 0.0, "site_moments_μB": {"U": [1.19, -1.19], "S2": [0.05, -0.05]}, "with_spin_orbit": {"sizes_of_spin_moments_μB": {"U": 1.08}}, "without_it_on_the_same_k_points": {"sizes_of_spin_moments_μB": {"U": 1.19}}, "list_of_orders": [{"order": "the ground state's order (spins opposed in all of the U–U pairs at 4.03 Å, half at 6.19 Å and none at 6.85 Å)", "energy_meV_per_magnetic_atom": -5.1}, {"order": "spins opposed in all of the U–U pairs at 4.03 Å, half at 6.19 Å and all at 6.85 Å", "energy_meV_per_magnetic_atom": -2.8}, {"order": "spins opposed in none of the U–U pairs at 4.03 Å, none at 6.19 Å and all at 6.85 Å", "energy_meV_per_magnetic_atom": -1.1}, {"order": "spins opposed in none of the U–U pairs at 4.03 Å, all at 6.19 Å and all at 6.85 Å", "energy_meV_per_magnetic_atom": -0.6}, {"order": "parallel spins", "energy_meV_per_magnetic_atom": 0}]}, "ground_state": {"method": "r²SCAN+rVV10", "program": "dft", "energy_above_hull_meV_per_atom": 75}, "notes_on_the_results": {"notes": ["By their coarse meshes of k-points, the list's energies can be several meV off.", "Spins are opposed in all of the U–U pairs at 4.03 Å. The spins form alternating (110) layers, 3.8 Å apart.", "This is the lowest state found from 11 collinear starts. The list's distances and energies, per U, are from rougher runs with fewer k-points, on the structure relaxed from parallel spins. With the full k-points, and relaxed only where that promised a gain, this state lies 5.1 meV per U below parallel spins. Relaxing this order promised next to no gain, so its structure is the one to which the parallel start relaxed. The list leaves out further states, from −0.1 up."]}}